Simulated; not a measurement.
{"formula": "K8Tl11", "space_group": "R-3c", "property": "orbital make-up of the electronic states", "method": {"name": "r²SCAN, with Löwdin's projections of the states", "program": "our DFT code", "known_error": "In our tests on 61 crystals, our DFT code and VASP agreed within 0.05 eV on a centre and 1 point on a share nine times in ten, but another choice of orbitals often changes a share by 10 to 60% of itself, and typically moves a centre by 0.1 eV, or by 0.3 for an early metal's d and 0.7 for a metal's p."}, "notes": ["Our DFT code projects the states on free atoms' orbitals, made orthogonal by Löwdin's method, and our own script averages over energy, so counts and shares are approximate.", "A shell's centre is the mean energy of the middle 80% of its filled states, over all its element's atoms, and its marks are the means around their 10% and 90% points. Its count includes its share of the bonds, so a formally empty shell has one too.", "Energies are from the Fermi level, and states are counted down to −17 eV. A shell may have gaps between its marks, so its centre is a mean and needn't be a level. Weight in a distant band can pull a mark far out, and the centre too.", "Densities of states are of both spins, and are converged to about 5%, except beside narrow peaks and in dips. Those at the Fermi level are averaged over about 0.1 eV, so beside a steep edge they take in its tail.", "The empty d shell of K isn't projected on, though those of Ca, Sr and Ba are. So the other atoms' figures take in part of that weight, and can read up to about a fifth higher than they would beside one of those three.", "The rest of the states lies in shells that aren't named, such as most elements' outer s, or in no orbital, as between the atoms. Most metals' empty p shells aren't projected on, so their neighbours' counts and shares take in part of that weight.", "These states are calculated without spin–orbit coupling, which would split Tl 6p."], "structure": {"cell": {"a": 10.074, "c": 51.176}, "sites": [["K", "12c", 0, 0, 0.079], ["K", "36f", 0.0286, 0.2974, 0.1448], ["Tl", "12c", 0, 0, 0.198], ["Tl", "18e", 0.7821, 0, 0.25], ["Tl", "36f", 0.0098, 0.3015, 0.2185]], "relaxed_in": "r²SCAN", "starting_structure": "a calculated one from the Materials Project"}, "values": {"filled_shells": {"K 3p": {"electrons_per_atom": 6.0, "centre_eV": -15.98, "lower_mark_eV": -16.0, "upper_mark_eV": -15.9}, "Tl 6s": {"electrons_per_atom": 1.5, "centre_eV": -6.21, "lower_mark_eV": -8.8, "upper_mark_eV": -3.9}, "Tl 6p": {"electrons_per_atom": 2.0, "centre_eV": -2.24, "lower_mark_eV": -7.7, "upper_mark_eV": -0.7}}, "states_at_the_fermi_level_per_eV_per_atom": 0.32, "mean_states_per_eV_per_atom_in_ranges_from_the_fermi_level": {"−1.5 to 0 eV": 0.51, "−0.3 to 0 eV": 0.17, "0 to 0.3 eV": 0.42, "0 to 1.5 eV": 0.55}, "shares_at_the_fermi_level_percent": {"Tl 6p": 71, "Tl 6s": 8, "the rest": 22}, "states_at_the_fermi_level_per_eV_per_atom_of_its_element": {"Tl 6s": 0.043, "Tl 6p": 0.39}}, "ground_state": {"method": "r²SCAN", "program": "our DFT code", "energy_above_hull_meV_per_atom": 0, "magnetic_order": "none"}, "notes_on_the_results": {"notes": ["Within 1.5 eV of the Fermi level the density of states, per eV and atom and averaged over about 0.1 eV, is highest (1.00) at −1.25 eV. It stays above half of that from −1.68 to −0.63 eV, which reaches beyond those 1.5 eV. Within 1.5 eV of the Fermi level it is lowest (0.006) at −0.40 eV.", "The remaining notes are on the crystal's structure and ground state.", "Spin–orbit coupling takes the ground state's density of states at the Fermi level from 0.32 to 0.46 per eV per atom."]}, "run_times": {"this_property": ["Our DFT code, r²SCAN single point with density of states (38 atoms, 4×4×4 k-mesh, 8×8×8 k-mesh for the density of states): 6.5 min on 16 vCPUs (AMD EPYC)."]}}